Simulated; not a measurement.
{"formula": "Sc5CoBi2", "space_group": "Pbam", "property": "orbital make-up of the electronic states", "method": {"name": "r²SCAN, with Löwdin's projections of the states", "program": "our DFT code", "known_error": "In our tests on 61 crystals, our DFT code and VASP agreed within 0.05 eV on a centre and 1 point on a share nine times in ten, but another choice of orbitals often changes a share by 10 to 60% of itself, and typically moves a centre by 0.1 eV, or by 0.3 for an early metal's d and 0.7 for a metal's p."}, "notes": ["Our DFT code projects the states on free atoms' orbitals, made orthogonal by Löwdin's method, and our own script averages over energy, so counts and shares are approximate.", "A shell's centre is the mean energy of the middle 80% of its filled states, over all its element's atoms, and its marks are the means around their 10% and 90% points. Its count includes its share of the bonds, so a formally empty shell has one too.", "Energies are from the Fermi level, and states are counted down to −12 eV, or −17 for Sc 3d, Bi 6s and Bi 6p. A shell may have gaps between its marks, so its centre is a mean and needn't be a level. Weight in a distant band can pull a mark far out, and the centre too.", "Densities of states are of both spins, and are converged to about 5%, except beside narrow peaks and in dips. Those at the Fermi level are averaged over about 0.1 eV, so beside a steep edge they take in its tail.", "The rest of the states lies in shells that aren't named, such as most elements' outer s, or in no orbital, as between the atoms. Most metals' empty p shells aren't projected on, so their neighbours' counts and shares take in part of that weight.", "The d shell of Sc is wide enough to take in part of the neighbours' states, so its weight in the filled states and at the Fermi level can be too high.", "These states are calculated without spin–orbit coupling, which would split Bi 6p.", "The remaining notes are on the crystal's structure and ground state.", "r²SCAN puts the magnetic metals Cr, Fe and Co too low in energy beside many of their compounds, so one that has been made can seem unstable, most of all where that element is among its competing phases."], "caution": "The crystal's structure or ground state is in some doubt; see the notes after the results.", "values": {"filled_shells": {"Sc 3d": {"electrons_per_atom": 1.9, "centre_eV": -1.7, "lower_mark_eV": -4.1, "upper_mark_eV": -0.2}, "Co 3d": {"electrons_per_atom": 7.9, "centre_eV": -2.02, "lower_mark_eV": -2.4, "upper_mark_eV": -1.6}, "Bi 6s": {"electrons_per_atom": 1.7, "centre_eV": -11.69, "lower_mark_eV": -12.1, "upper_mark_eV": -10.2}, "Bi 6p": {"electrons_per_atom": 4.0, "centre_eV": -3.27, "lower_mark_eV": -4.7, "upper_mark_eV": -1.8}}, "states_at_the_fermi_level_per_eV_per_atom": 0.43, "mean_states_per_eV_per_atom_in_ranges_from_the_fermi_level": {"−1.5 to 0 eV": 0.5, "−0.3 to 0 eV": 0.6, "0 to 0.3 eV": 0.67, "0 to 1.5 eV": 0.96}, "shares_at_the_fermi_level_percent": {"Sc 3d": 80, "Co 3d": 5, "Bi 6p": 3, "the rest": 12}, "states_at_the_fermi_level_per_eV_per_atom_of_its_element": {"Sc 3d": 0.54, "Co 3d": 0.15, "Bi 6s": 0.008, "Bi 6p": 0.059}}, "structure": {"cell": {"a": 7.446, "b": 11.555, "c": 4.264}, "sites": [["Sc", "2a", 0, 0, 0], ["Sc", "4g", 0.1303, 0.3167, 0], ["Sc", "4h", 0.1767, 0.5582, 0.5], ["Co", "2c", 0, 0.5, 0], ["Bi", "4h", 0.0669, 0.825, 0.5]], "relaxed_in": "r²SCAN", "starting_structure": "a calculated one from the Alexandria database"}, "ground_state": {"method": "r²SCAN", "program": "our DFT code", "energy_above_hull_meV_per_atom": 30, "magnetic_order": "ferromagnetic", "kind_of_order_is_decided_in_this_method": false}, "notes_on_the_results": {"notes": ["Within 1.5 eV of the Fermi level the density of states, per eV and atom and averaged over about 0.1 eV, is highest (1.34) at the upper end of that range. Within 1.5 eV of the Fermi level it is lowest (0.074) at −1.40 eV.", "The remaining notes are on the crystal's structure and ground state.", "DFT often gives a metal weak moments that the real one lacks, so this one's may not be real."]}, "run_times": {"this_property": ["Our DFT code, r²SCAN single point with density of states (16 atoms, 120 k-points, 864-point k-mesh for the density of states, spin-polarised): 2.3 min on 16 vCPUs (AMD EPYC)."]}}